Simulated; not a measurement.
{"material": "Bi on H-terminated diamond(110)", "family": "contacts to diamond", "design": {"semiconductor": "diamond", "face": "(110)", "contact": "Bi", "termination": "H"}, "name": "Bi on H-terminated diamond(110)", "semiconductor": "diamond", "semiconductor_face": "(110)", "contact": "Bi", "contact_structure": "arsenic type", "contact_space_group": "R-3m", "spin": "none, so any magnetic order is left out", "terminating_element": "H", "segregated_element": null, "method": "Periodic cells of alternating semiconductor and contact, each with two interfaces and its own orientation of the contact, which takes the strain. The learned potential PET-MAD chose each cell's endings and arrangement. Our DFT code then relaxed all but the semiconductor's middle in r²SCAN (PAW, 480 eV). A barrier joins r²SCAN's Fermi level to the bulk's HSE06 band edges through the electrostatic potential in that middle, with spin–orbit coupling in the valence edge. It and the interface energy are means of the cell's two interfaces. The interface energy is against the bulk semiconductor and the strained contact, whose strain energy is the learned potential's, at the chemical potentials given, which are in the middle of any range that is left free, and against the pure element for any added atoms. That with no reservoir has each cell at the potentials that favour it least, of those that the two crystals allow. A relaxation has settled once its forces are under 0.12 eV/Å and the next step promises under 0.03 eV, or once they are under 0.35 eV/Å and two steps have gained under 0.03 eV.", "check_against_measurements": {"summary": "This method failed its comparison with measurements on such contacts. Against published hole barriers of 38 contacts on bare or terminated diamond, it was 0.62 eV off (root mean square), and 0.31 eV too high on average. The difference between two contacts or terminations was 0.66 eV off, which ties with the 0.67 eV of predicting none. Compounds and interface energies are unchecked. That comparison came before terminated faces were made to keep their order, and a rerun of most of those cases was no better. The calculated gap is 5.30 eV, against a measured 5.47 (as quoted by Baumann and Nemanich, Journal of Applied Physics 83, 2072, 1998). So these values are this method's, and aren't known to be a real contact's.", "properties": {}}, "notes": ["with one cell, the barrier is that of the arrangement found, and another search could give a different one", "the interface energy includes the added atoms' binding, against their own gas or crystal, so it can be negative", "every interface is clean and at 0 K; the search lets the outer 3 to 4 Å of each crystal mix, which for a reactive metal can take up most or all of the contact, as that may be only 11 Å thick", "the search is short and can miss the lowest arrangement, and the barriers have no image lowering or band bending", "the k-mesh is shifted to leave out the zone's centre, so states at a band's very edge aren't sampled; a negative barrier means that the Fermi level lies in the band, and its size is rough", "VASP supplied the band edges' small steps from the k-mesh to the true extrema, and the spin–orbit shift", "each face has one terminating atom for each of its outer atoms, and the search favoured arrangements that keep that layer on it under the contact"], "caution": "Some of these results are doubtful; see the notes after them.", "electron_barrier_eV": 4.83, "hole_barrier_eV": 0.47, "hse06_band_gap_eV": 5.3, "interface_energy_J_per_m2": -0.48, "interface_energy_with_no_reservoir_J_per_m2": -0.48, "values_are": "means over the cells", "cells_without_a_result": 0, "barrier_standard_error_eV": 0.14, "barrier_standard_error_is": "from the 0.14 eV by which such a contact's cells usually scatter", "chemical_potentials_against_the_elements_eV": {"C": 0.0, "Bi": 0.0}, "cells": [{"contact_face": "(11-23)", "contact_strains_percent": [3.5, -6.4], "area_angstrom2": 35.9, "formula": "C128H16Bi14", "electron_barrier_eV": 4.83, "hole_barrier_eV": 0.47, "interface_energy_J_per_m2": -0.48, "k_mesh": [6, 4, 1], "largest_force_eV_per_angstrom": 0.086, "relaxation_settled": true, "thickest_mixed_layer_angstrom": 0.0, "contact_atoms": 14, "contact_atoms_over_3.6_angstrom_from_the_semiconductors": 14, "structure_from_the_learned_potential": {"lattice_angstrom": [[-5.035, 0.0, 0.0], [-2.518, -7.121, 0.0], [1.151, -0.865, 39.224]], "species": ["Bi", "Bi", "Bi", "Bi", "H", "H", "H", "H", "H", "H", "H", "H", "C", "C", "C", "C", "C", "C", "C", "C", "C", "C", "C", "C", "C", "C", "C", "C", "C", "C", "C", "C", "C", "C", "C", "C", "C", "C", "C", "C", "C", "C", "C", "C", "C", "C", "C", "C", "C", "C", "C", "C", "C", "C", "C", "C", "C", "C", "C", "C", "C", "C", "C", "C", "C", "C", "C", "C", "C", "C", "C", "C", "C", "C", "C", "C", "C", "C", "C", "C", "C", "C", "C", "C", "C", "C", "C", "C", "C", "C", "C", "C", "C", "C", "C", "C", "C", "C", "C", "C", "C", "C", "C", "C", "C", "C", "C", "C", "C", "C", "C", "C", "C", "C", "C", "C", "C", "C", "C", "C", "C", "C", "C", "C", "C", "C", "C", "C", "C", "C", "C", "C", "C", "C", "C", "C", "C", "C", "C", "C", "H", "H", "H", "H", "H", "H", "H", "H", "Bi", "Bi", "Bi", "Bi", "Bi", "Bi", "Bi", "Bi", "Bi", "Bi"], "cartesian_positions_angstrom": [[-3.65, 0.114, -16.023], [-0.881, -1.677, -15.164], [-3.768, -3.842, -13.899], [-6.106, -5.631, -13.32], [-3.778, -5.917, -10.332], [-2.518, -0.311, -10.319], [-3.773, -2.365, -10.322], [-2.514, -3.883, -10.326], [-5.034, -0.314, -10.32], [-1.256, -2.369, -10.316], [-5.028, -3.885, -10.329], [-6.291, -5.926, -10.317], [-2.518, -0.91, -9.406], [-3.776, -1.766, -9.407], [-2.516, -4.474, -9.407], [-3.775, -5.327, -9.411], [-5.036, -0.912, -9.407], [-1.26, -1.766, -9.406], [-5.034, -4.476, -9.41], [-6.293, -5.327, -9.405], [-2.517, 0.001, -8.177], [-2.516, -3.562, -8.179], [-3.775, -6.237, -8.18], [-2.517, -7.121, -8.178], [-3.775, -2.679, -8.179], [-5.033, -3.564, -8.182], [-6.294, -6.237, -8.177], [-1.256, -2.68, -8.178], [-3.776, -5.344, -6.92], [-3.774, -1.786, -6.92], [-2.514, -0.894, -6.921], [-5.032, -0.891, -6.92], [-2.518, -4.452, -6.919], [-1.253, -1.784, -6.921], [-5.035, -4.452, -6.92], [-6.295, -5.344, -6.921], [-3.776, -2.673, -5.661], [-3.776, -6.233, -5.662], [-5.034, -7.124, -5.664], [-2.515, -7.121, -5.662], [-5.035, -3.563, -5.662], [-1.258, -2.673, -5.662], [-6.29, -6.231, -5.662], [-2.517, -3.563, -5.662], [-2.52, -0.89, -4.405], [-3.776, -1.781, -4.405], [-5.034, -4.453, -4.404], [-5.034, -0.892, -4.404], [-3.775, -5.343, -4.405], [-2.517, -4.453, -4.404], [-6.293, -5.342, -4.404], [-1.26, -1.778, -4.406], [-5.036, -3.561, -3.147], [-6.294, -6.231, -3.147], [-2.518, -3.561, -3.147], [-3.777, -6.231, -3.147], [-2.518, 0.0, -3.147], [-3.777, -2.67, -3.147], [0.0, 0.0, -3.147], [-1.259, -2.67, -3.147], [-3.777, -1.78, -1.888], [-5.036, -4.451, -1.888], [-1.259, -1.78, -1.888], [-2.518, -4.451, -1.888], [-3.777, -5.341, -1.888], [-2.518, -0.89, -1.888], [-6.294, -5.341, -1.888], [-5.036, -0.89, -1.888], [-2.518, 0.0, -0.629], [-3.777, -2.67, -0.629], [0.0, 0.0, -0.629], [-1.259, -2.67, -0.629], [-2.518, -3.561, -0.629], [-3.777, -6.231, -0.629], [-5.036, -3.561, -0.629], [-6.294, -6.231, -0.629], [-3.777, -5.341, 0.629], [-2.518, -0.89, 0.629], [-6.294, -5.341, 0.629], [-5.036, -0.89, 0.629], [-1.259, -1.78, 0.629], [-2.518, -4.451, 0.629], [-3.777, -1.78, 0.629], [-5.036, -4.451, 0.629], [-2.518, -3.561, 1.888], [-3.777, -6.231, 1.888], [-5.036, -3.561, 1.888], [-6.294, -6.231, 1.888], [0.0, 0.0, 1.888], [-1.259, -2.67, 1.888], [-2.518, 0.0, 1.888], [-3.777, -2.67, 1.888], [-1.259, -1.78, 3.147], [-2.518, -4.451, 3.147], [-3.777, -1.78, 3.147], [-5.036, -4.451, 3.147], [-6.294, -5.341, 3.147], [-5.036, -0.89, 3.147], [-3.777, -5.341, 3.147], [-2.518, -0.89, 3.147], [-3.777, -6.231, 4.407], [-5.035, -3.561, 4.404], [-2.519, -7.121, 4.404], [-5.036, -7.12, 4.406], [-6.296, -6.232, 4.407], [-3.777, -2.671, 4.406], [-1.259, -2.671, 4.404], [-2.518, -3.56, 4.404], [-2.516, -0.89, 5.662], [-3.779, -5.339, 5.664], [-5.039, -4.45, 5.662], [-3.774, -1.78, 5.662], [-5.033, -0.889, 5.663], [-2.521, -4.449, 5.661], [-1.256, -1.78, 5.663], [-6.298, -5.339, 5.663], [-3.777, -2.67, 6.918], [-7.552, -7.12, 6.92], [-2.517, -3.56, 6.918], [-2.516, 0.0, 6.92], [-5.036, -3.561, 6.92], [-1.259, -2.67, 6.921], [-6.293, -6.227, 6.922], [-3.775, -6.227, 6.922], [-5.037, -0.892, 8.177], [-6.292, -5.336, 8.183], [-2.515, -4.451, 8.178], [-3.779, -1.776, 8.175], [-1.262, -1.775, 8.178], [-5.033, -4.452, 8.18], [-3.774, -5.335, 8.181], [-2.521, -0.892, 8.179], [-5.033, -3.538, 9.406], [-3.775, -2.686, 9.4], [-2.519, -7.102, 9.41], [-6.295, -6.249, 9.413], [-1.258, -2.683, 9.408], [-2.517, -3.537, 9.404], [-3.778, -6.247, 9.411], [-5.036, -7.101, 9.41], [-3.776, -2.083, 10.31], [-5.032, -4.137, 10.321], [-5.035, -0.58, 10.324], [-1.258, -2.091, 10.327], [-6.297, -5.657, 10.332], [-2.522, -0.578, 10.324], [-2.518, -4.134, 10.32], [-3.777, -5.654, 10.327], [-3.973, -2.383, 13.312], [-6.316, -4.179, 13.902], [-4.176, -6.351, 15.147], [-3.926, -1.017, 16.028], [-1.771, -3.204, 17.023], [-4.039, -5.025, 17.853], [-7.137, -7.052, 19.322], [-1.797, -1.838, 19.902], [-4.89, -3.867, 21.356], [-7.157, -5.684, 22.2]]}, "structure_relaxed_in_r2scan": {"lattice_angstrom": [[-5.035, 0.0, 0.0], [-2.518, -7.121, 0.0], [1.349, -0.921, 39.134]], "species": ["Bi", "Bi", "Bi", "Bi", "H", "H", "H", "H", "H", "H", "H", "H", "C", "C", "C", "C", "C", "C", "C", "C", "C", "C", "C", "C", "C", "C", "C", "C", "C", "C", "C", "C", "C", "C", "C", "C", "C", "C", "C", "C", "C", "C", "C", "C", "C", "C", "C", "C", "C", "C", "C", "C", "C", "C", "C", "C", "C", "C", "C", "C", "C", "C", "C", "C", "C", "C", "C", "C", "C", "C", "C", "C", "C", "C", "C", "C", "C", "C", "C", "C", "C", "C", "C", "C", "C", "C", "C", "C", "C", "C", "C", "C", "C", "C", "C", "C", "C", "C", "C", "C", "C", "C", "C", "C", "C", "C", "C", "C", "C", "C", "C", "C", "C", "C", "C", "C", "C", "C", "C", "C", "C", "C", "C", "C", "C", "C", "C", "C", "C", "C", "C", "C", "C", "C", "C", "C", "C", "C", "C", "C", "H", "H", "H", "H", "H", "H", "H", "H", "Bi", "Bi", "Bi", "Bi", "Bi", "Bi", "Bi", "Bi", "Bi", "Bi"], "cartesian_positions_angstrom": [[-3.686, 0.2, -16.072], [-0.782, -1.667, -15.091], [-3.716, -3.849, -13.914], [-6.008, -5.667, -13.318], [-3.776, -5.916, -10.334], [-2.516, -0.314, -10.334], [-3.774, -2.354, -10.334], [-2.513, -3.878, -10.332], [-5.032, -0.311, -10.334], [-1.256, -2.355, -10.334], [-5.036, -3.876, -10.335], [-6.291, -5.92, -10.326], [-2.516, -0.907, -9.417], [-3.775, -1.761, -9.418], [-2.516, -4.469, -9.414], [-3.775, -5.323, -9.416], [-5.033, -0.906, -9.418], [-1.256, -1.76, -9.418], [-5.034, -4.469, -9.417], [-6.292, -5.322, -9.412], [-2.516, 0.003, -8.185], [-2.516, -3.556, -8.184], [-3.776, -6.234, -8.185], [-2.516, -7.117, -8.185], [-3.776, -2.672, -8.186], [-5.034, -3.557, -8.187], [-6.293, -6.234, -8.183], [-1.257, -2.672, -8.187], [-3.776, -5.341, -6.924], [-3.775, -1.78, -6.924], [-2.517, -0.887, -6.922], [-5.035, -0.889, -6.924], [-2.518, -4.449, -6.923], [-1.259, -1.78, -6.924], [-5.036, -4.449, -6.924], [-6.294, -5.341, -6.923], [-3.777, -2.668, -5.665], [-3.776, -6.229, -5.664], [-5.034, -7.119, -5.664], [-2.517, -7.121, -5.665], [-5.034, -3.559, -5.666], [-1.259, -2.67, -5.666], [-6.295, -6.23, -5.664], [-2.518, -3.559, -5.666], [-2.519, -0.889, -4.407], [-3.776, -1.78, -4.405], [-5.036, -4.449, -4.407], [-5.036, -0.89, -4.406], [-3.776, -5.34, -4.405], [-2.518, -4.449, -4.407], [-6.294, -5.34, -4.405], [-1.259, -1.78, -4.406], [-5.036, -3.561, -3.147], [-6.294, -6.231, -3.147], [-2.518, -3.561, -3.147], [-3.777, -6.231, -3.147], [-2.518, 0.0, -3.147], [-3.777, -2.67, -3.147], [0.0, 0.0, -3.147], [-1.259, -2.67, -3.147], [-3.777, -1.78, -1.888], [-5.036, -4.451, -1.888], [-1.259, -1.78, -1.888], [-2.518, -4.451, -1.888], [-3.777, -5.341, -1.888], [-2.518, -0.89, -1.888], [-6.294, -5.341, -1.888], [-5.036, -0.89, -1.888], [-2.518, 0.0, -0.629], [-3.777, -2.67, -0.629], [0.0, 0.0, -0.629], [-1.259, -2.67, -0.629], [-2.518, -3.561, -0.629], [-3.777, -6.231, -0.629], [-5.036, -3.561, -0.629], [-6.294, -6.231, -0.629], [-3.777, -5.341, 0.629], [-2.518, -0.89, 0.629], [-6.294, -5.341, 0.629], [-5.036, -0.89, 0.629], [-1.259, -1.78, 0.629], [-2.518, -4.451, 0.629], [-3.777, -1.78, 0.629], [-5.036, -4.451, 0.629], [-2.518, -3.561, 1.888], [-3.777, -6.231, 1.888], [-5.036, -3.561, 1.888], [-6.294, -6.231, 1.888], [0.0, 0.0, 1.888], [-1.259, -2.67, 1.888], [-2.518, 0.0, 1.888], [-3.777, -2.67, 1.888], [-1.259, -1.78, 3.147], [-2.518, -4.451, 3.147], [-3.777, -1.78, 3.147], [-5.036, -4.451, 3.147], [-6.294, -5.341, 3.147], [-5.036, -0.89, 3.147], [-3.777, -5.341, 3.147], [-2.518, -0.89, 3.147], [-3.776, -6.23, 4.406], [-5.034, -3.56, 4.405], [-2.516, -7.12, 4.405], [-5.034, -7.121, 4.406], [-6.294, -6.23, 4.407], [-3.776, -2.67, 4.406], [-1.258, -2.669, 4.406], [-2.516, -3.56, 4.405], [-2.517, -0.89, 5.665], [-3.775, -5.34, 5.664], [-5.034, -4.449, 5.665], [-3.774, -1.781, 5.664], [-5.033, -0.89, 5.663], [-2.517, -4.45, 5.664], [-1.257, -1.779, 5.664], [-6.292, -5.339, 5.665], [-3.775, -2.67, 6.922], [-7.55, -7.123, 6.923], [-2.515, -3.561, 6.923], [-2.514, 0.001, 6.923], [-5.034, -3.561, 6.924], [-1.258, -2.669, 6.922], [-6.293, -6.231, 6.922], [-3.773, -6.23, 6.922], [-5.033, -0.895, 8.183], [-6.292, -5.337, 8.183], [-2.515, -4.453, 8.185], [-3.774, -1.778, 8.183], [-1.256, -1.778, 8.184], [-5.032, -4.454, 8.185], [-3.774, -5.337, 8.184], [-2.515, -0.895, 8.183], [-5.032, -3.542, 9.415], [-3.774, -2.688, 9.412], [-2.514, -7.105, 9.414], [-6.291, -6.249, 9.414], [-1.256, -2.688, 9.416], [-2.516, -3.542, 9.416], [-3.773, -6.251, 9.415], [-5.033, -7.104, 9.414], [-3.775, -2.09, 10.326], [-5.03, -4.135, 10.332], [-5.03, -0.578, 10.33], [-1.255, -2.096, 10.334], [-6.291, -5.654, 10.33], [-2.516, -0.578, 10.329], [-2.517, -4.134, 10.334], [-3.773, -5.656, 10.33], [-4.136, -2.331, 13.333], [-6.427, -4.148, 13.919], [-4.337, -6.331, 15.09], [-3.955, -1.066, 16.076], [-1.834, -3.192, 16.94], [-4.023, -5.086, 17.819], [-7.106, -7.072, 19.241], [-1.727, -1.839, 19.897], [-4.802, -3.828, 21.312], [-6.989, -5.718, 22.198]]}}], "notes_on_the_results": {"notes": ["at hole barriers under 0.59 eV the Fermi level is inside r²SCAN's own valence band, whose holes may hold the barrier up"]}, "run_times": ["structure search with the learned potential PET-MAD (158 atoms): 1,373 s on 16 vCPUs (AMD EPYC).", "r²SCAN relaxation in our DFT code (158 atoms): 155 s on 16 vCPUs (AMD EPYC).", "r²SCAN single point in our DFT code (158 atoms): 181 s on 16 vCPUs (AMD EPYC)."]}